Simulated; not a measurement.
{"formula": "V3WMo8", "space_group": "Immm", "property": "optical response and colour of a metal", "method": {"name": "r²SCAN", "program": "dft", "known_error": "In our tests on 21 metals, its reflectance near 633 nm missed the measured one by 4 percentage points in the median, but by 19 to 28 in copper, TiN and AuAl₂, and in an earlier test by 38 in VN."}, "notes": ["The spectrum is that of independent particles, without local fields or spin–orbit coupling. The free electrons' damping isn't calculated, but taken as 0.1 eV. The transitions between bands are smeared by 0.1 eV, and their lifetimes, which would smooth peaks and dips, are left out.", "A reflectance is a flat surface's at normal incidence, and the colour is that of its mirror reflection in daylight. They and ε are means over polarisations. The film is free-standing and has that mean ε, and the sunlight is AM1.5G. The sphere is far smaller than the wavelength, and a value for a range is a mean over photon energy. The dip is the lowest clear local minimum from 390 to 750 nm, and its place is only rough.", "The lowest plasmon is taken as the first energy at which ε₁ rises through zero with an ε₂ under 2, or under 5 if that zero is sharp. The strongest peak of energy loss can lie far higher. Over 8 eV ε₁ often grazes zero, so the plasmon can be many eV wide, and another zero could have counted. Its energy hasn't been tested against measurement."], "structure": {"cell": {"a": 4.397, "b": 8.799, "c": 9.321}, "sites": [["V", "2a", 0, 0, 0], ["V", "4h", 0, 0.2519, 0.5], ["W", "2d", 0.5, 0, 0.5], ["Mo", "4i", 0, 0, 0.3327], ["Mo", "4j", 0.5, 0, 0.164], ["Mo", "8l", 0, 0.2488, 0.1662]], "relaxed_in": "r²SCAN", "starting_structure": "a guess, made by putting other elements into another crystal's structure, and relaxing or resizing it with learned potentials"}, "values": {"unscreened_plasma_energy_of_free_electrons_eV": 7.0, "least_unscreened_plasma_energy_over_polarisations_eV": 6.87, "polarisation_of_plasmon_and_onset": "none, as they are those of the mean ε", "lowest_plasmon_eV": 11.1, "interband_onset_eV": null, "reflectance_percent": {"450 nm": 58, "550 nm": 58, "633 nm": 58, "650 nm": 59}, "permittivity_at_633_nm": {"ε1": 0.26, "ε2": 27}, "dip_in_reflectance": {"wavelength_nm": 400, "reflectance_percent": 53}, "interband_ε2": {"0.5 eV": 29, "0.75 eV": 28, "1 eV": 41, "1.25 eV": 39, "1.5 eV": 33, "2 eV": 26, "3 eV": 21, "5 eV": 18}, "colour_CIELAB": {"L*": 81, "a*": -1, "b*": 0, "C*": 1}, "sunlight_absorbed_by_an_opaque_piece_percent": 34, "daylight_through_a_10_nm_film_percent": 15, "width_of_hyperbolic_range_eV": 0.0, "absorption_of_a_small_sphere_in_water_um2_per_um3": {"400 to 700 nm": 9.9, "700 to 1350 nm": 3.8}, "mean_interband_ε2_from_800_to_2500_nm": 35}, "ground_state": {"method": "r²SCAN", "program": "dft", "energy_above_hull_meV_per_atom": 0, "magnetic_order": "none"}, "notes_on_the_results": {"notes": ["The free electrons' plasma energy is 7.00 eV (7.1 along a, 7.0 along b and 6.9 along c). The mean ε₁ first rises through zero at 1.94 eV, but with an ε₂ of 27 that is too damped to count as a plasmon. The lowest zero that is sharp, or has little loss, is the plasmon at 11.10 eV.", "Up to 8 eV, the mean ε₂ of the transitions between bands has local peaks of 41 at 1.1 eV and 27 at 4.1 eV. It is already over 1 at 0.3 eV, the lowest energy that is looked at, so no onset is given. A clear window, in which it stays under 1 just above the plasmon, is looked for only where the plasmon lies under 5 eV.", "At 633 nm, by axis, ε is 0.71 + 27i along a, 0.51 + 26i along b and −0.45 + 28i along c.", "The absorption of a small sphere of it in water has no strong, clear peak between 0.5 and 5 eV, but rises to 24 μm² per μm³ by 5 eV. The sphere's plasmon needs ε₁ near −3.5 and a small ε₂.", "From 3.80 eV to 3.86 eV, ε₁ is negative for one polarisation and positive for another, and that is the widest of several such stretches. But to count as hyperbolic it has to be larger in size than ε₂ in both, and no such range is 0.05 eV wide. Within that stretch it comes nearest at 3.83 eV, where ε is 0.11 + 27i along a, 0.38 + 27i along b and −0.24 + 25i along c."]}, "run_times": {"this_property": ["r²SCAN single point with independent-particle optics (12 atoms, 375 k-points, 201 bands, k·p interpolation between the k-points): 6.0 min on 4 vCPUs (AMD EPYC)."]}}